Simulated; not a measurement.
{"formula": "HoRh2", "space_group": "Fd-3m", "property": "relaxed structure and ground state", "method": {"name": "LDA", "program": "our DFT code", "in_general": "The crystal is relaxed with density functional theory in our DFT code, a plane-wave PAW code, using LDA, the local density approximation, with spin. DFT starts from a learned potential's guess (PET-MAD or PET-OMat) where that lies near the starting structure, and from the starting structure too where the guess goes far. A few collinear magnetic orders are tried wherever a moment survives, and the relaxation keeps the starting symmetry unless such an order lowers it. All this is at 0 K, for perfectly ordered crystals, without zero-point energy, spin–orbit coupling, a Hubbard U or long-range dispersion forces.", "caveats": ["Holding 4f in the core can leave false steps in formation energy against La and Lu, which keep it in the valence. We haven't measured them in LDA. A frozen 4f shell overstates the lanthanides' contraction. In our r²SCAN tests against measured cells, insulators' volumes were typically 2% too large with Pr or Nd and 1 to 2% too small with Dy to Tm, against 0.5% too large with Y, La or Lu.", "Its PAW files were made for PBE, and in tests two programs' LDA formation energies typically differed by 0.01 eV per atom, and by 0.02 in oxides.", "Our PAW files hold the 4f electrons of Ho in the core, as those of a trivalent ion, so its 4f moments and levels are left out unless a method treats that shell by name."]}, "notes": ["Ho is calculated as trivalent, with its 4f electrons held in the core, so their moment and levels are left out. Its PAW file is pslibrary's, regenerated by Quantum ESPRESSO 7.5's atomic code with an added f projector that was set by agreement with VASP.", "Holding 4f in the core can leave false steps in formation energy against La and Lu, which keep it in the valence. We haven't measured them in LDA. A frozen 4f shell overstates the lanthanides' contraction. In our r²SCAN tests against measured cells, insulators' volumes were typically 2% too large with Pr or Nd and 1 to 2% too small with Dy to Tm, against 0.5% too large with Y, La or Lu."], "structure": {"origin_choice": 2, "cell": {"a": 7.346}, "sites": [["Ho", "8a", 0.125, 0.125, 0.125], ["Rh", "16d", 0.5, 0.5, 0.5]], "relaxed_in": "LDA", "starting_structure": "a measured one from the Crystallography Open Database", "before_relaxation": {"space_group": "Fd-3m", "origin_choice": 2, "cell": {"a": 7.425}, "sites": [["Ho", "8a", 0.125, 0.125, 0.125], ["Rh", "16d", 0.5, 0.5, 0.5]]}}, "values": {"volume_Å3_per_atom": 16.52, "density_g_per_cm3": 12.42, "formation_energy_eV_per_atom": -0.771, "band_gap_eV": 0.0, "magnetic_order_without_4f_moments": "none"}, "measured": ["Measured at an unlisted temperature: a = 7.425 Å (Loebich and Raub, Journal of the Less-Common Metals 46, 1, 1976; COD 1522391). The relaxed volume is 3.2% smaller."], "notes_on_the_results": {"notes": ["Relaxed HoRh₂: space group Fd-3m, 6 atoms in the primitive cell, 16.52 Å³ per atom, 12.42 g/cm³", "Neighbours: Ho has 12 Rh at 3.05 Å and 4 Ho at 3.18 Å. Rh has 6 Rh at 2.60 Å and 6 Ho at 3.05 Å [icosahedron].", "Formation energy: −0.771 eV per atom, from hcp Ho (space group P6_3/mmc) and fcc Rh (space group Fm-3m).", "Magnetism: no moments. No lower state came from starting with parallel spins. Ho's 4f moment is left out, since its 4f electrons are held in the core.", "Band gap (LDA): none, so it is a metal. The density of states at the Fermi level, averaged over about 0.1 eV, is 0.48 per eV per atom."]}, "run_times": {"this_calculation": ["Our DFT code, LDA single point, 5 runs (6 atoms): from 4 s (7×7×7 k-mesh, light settings) to 9 s (7×7×7 k-mesh, spin-polarised, light settings) on 4 vCPUs (Intel Xeon), summing to 29 s.", "Our DFT code, LDA relaxation (6 atoms, 7×7×7 k-mesh, 5 steps): 15 s on 4 vCPUs (Intel Xeon).", "Our DFT code, LDA single point with band energies (6 atoms, 432 k-points, bands at 96 k-points): 7 s on 4 vCPUs (Intel Xeon).", "Together these used 3.4 vCPU-minutes."]}}